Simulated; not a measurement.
{"series": "AlN with n Mg on cation sites and n Hf on cation sites, in a cell of 48 formula units, stress-free", "what_changes": "the number n", "about": "These values are gathered from the members' own records, and the series may have further members that aren't given here. A pair of members is compared in the methods that have both. The methods disagree on it if two put it in opposite orders, each by more than any stated margin, and it's otherwise too close to tell if one is within that margin. Signs are counted likewise. A percentage is null where the mean size is within the margin. Agreement between methods doesn't show that they're right.", "quantities": [{"quantity": "the rock salt phase's energy over the wurtzite phase's, in meV per formula unit", "methods_and_checks": ["DFT, from structures that the learned potential PET-MAD proposed. Each semilocal functional has its own relaxations, and any other method is a single point on those of r²SCAN+rVV10. Rock salt's cations are always quasi-random. The nearest checks against measurements follow, for r²SCAN+rVV10. The dopant's share past which rock salt is lower than wurtzite, against where it first appears in films: 33% off on 4 values (mark 25%). This missed our marks. It's 49% against 35 to 40% in AlScN, 37% against 58% in ZnMgO, and 19% against 30% in AlCrN."], "members": [{"member": "n = 0 (Al48N48)", "r²SCAN+rVV10": 300.9, "r²SCAN": 342.2, "PBEsol": 208.7, "LDA": 194.0, "HSE06": 290.4, "RPA@r²SCAN": 313.4}, {"member": "n = 2 (Al44Mg2Hf2N48)", "r²SCAN+rVV10": 266.4, "r²SCAN": 308.7, "PBEsol": 178.0, "LDA": 163.2, "HSE06": 259.6}, {"member": "n = 4 (Al40Mg4Hf4N48)", "r²SCAN+rVV10": 212.2, "r²SCAN": 255.3, "PBEsol": 129.7, "LDA": 114.1, "HSE06": 209.5}, {"member": "n = 6 (Al36Mg6Hf6N48)", "r²SCAN+rVV10": 153.7, "r²SCAN": 197.7, "PBEsol": 77.6, "LDA": 60.6, "HSE06": 155.0}, {"member": "n = 8 (Al32Mg8Hf8N48)", "r²SCAN+rVV10": 116.0, "r²SCAN": 161.0, "PBEsol": 45.9, "LDA": 27.7, "HSE06": 121.4}, {"member": "n = 12 (Al24Mg12Hf12N48)", "r²SCAN+rVV10": 12.1, "r²SCAN": 58.0, "PBEsol": -43.3, "LDA": -62.8, "HSE06": 25.7}], "agreement": {"margin": 2.0, "all methods": {"on_each_member's_sign": {"agree": 5, "disagree": 1}, "on_each_pair's_order": {"agree": 15, "disagree": 0}}, "r²SCAN against r²SCAN+rVV10": {"on_each_member's_sign": {"agree": 6, "disagree": 0}, "on_each_pair's_order": {"agree": 15, "disagree": 0}, "mean_difference": 43.6, "mean_absolute_difference_as_percent_of_the_mean_size": 24.6, "mean_absolute_difference_in_changes_between_members_as_percent_of_their_mean_size": 1.6}, "PBEsol against r²SCAN+rVV10": {"on_each_member's_sign": {"agree": 5, "disagree": 1}, "on_each_pair's_order": {"agree": 15, "disagree": 0}, "mean_difference": -77.4, "mean_absolute_difference_as_percent_of_the_mean_size": 43.8, "mean_absolute_difference_in_changes_between_members_as_percent_of_their_mean_size": 12.6}, "LDA against r²SCAN+rVV10": {"on_each_member's_sign": {"agree": 5, "disagree": 1}, "on_each_pair's_order": {"agree": 15, "disagree": 0}, "mean_difference": -94.1, "mean_absolute_difference_as_percent_of_the_mean_size": 53.2, "mean_absolute_difference_in_changes_between_members_as_percent_of_their_mean_size": 10.7}, "HSE06 against r²SCAN+rVV10": {"on_each_member's_sign": {"agree": 6, "disagree": 0}, "on_each_pair's_order": {"agree": 15, "disagree": 0}, "mean_difference": 0.05, "mean_absolute_difference_as_percent_of_the_mean_size": 3.8, "mean_absolute_difference_in_changes_between_members_as_percent_of_their_mean_size": 8.2}}}, {"quantity": "the wurtzite phase's gap, in eV", "methods_and_checks": ["DFT, from structures that the learned potential PET-MAD proposed. Each semilocal functional has its own relaxations, and any other method is a single point on those of r²SCAN+rVV10. The gap counts a defect's level. The nearest checks against measurements follow. The HSE06 gap, against AlScN, AlBN, AlYN and ZnMgO films: 12% off on 13 values (mark 10%); the changes are 39% off; 7 of 8 go the right way. This missed our marks."], "members": [{"member": "n = 0 (Al48N48)", "r²SCAN+rVV10": 4.89, "r²SCAN": 4.9, "PBEsol": 4.11, "LDA": 4.42, "HSE06": 5.63, "G₀W₀@r²SCAN": 6.42}, {"member": "n = 2 (Al44Mg2Hf2N48)", "r²SCAN+rVV10": 4.45, "r²SCAN": 4.46, "PBEsol": 3.73, "LDA": 3.92, "HSE06": 5.19}, {"member": "n = 4 (Al40Mg4Hf4N48)", "r²SCAN+rVV10": 3.16, "r²SCAN": 3.18, "PBEsol": 2.71, "LDA": 2.7, "HSE06": 3.95}, {"member": "n = 6 (Al36Mg6Hf6N48)", "r²SCAN+rVV10": 2.49, "r²SCAN": 2.51, "PBEsol": 2.11, "LDA": 2.07, "HSE06": 3.29}, {"member": "n = 8 (Al32Mg8Hf8N48)", "r²SCAN+rVV10": 2.66, "r²SCAN": 2.68, "PBEsol": 2.26, "LDA": 2.22, "HSE06": 3.47}, {"member": "n = 12 (Al24Mg12Hf12N48)", "r²SCAN+rVV10": 2.34, "r²SCAN": 2.36, "PBEsol": 1.94, "LDA": 1.88, "HSE06": 3.08}], "agreement": {"margin": 0.03, "all methods": {"on_each_member's_sign": {"agree": 6, "disagree": 0}, "on_each_pair's_order": {"agree": 15, "disagree": 0}}, "r²SCAN against r²SCAN+rVV10": {"on_each_member's_sign": {"agree": 6, "disagree": 0}, "on_each_pair's_order": {"agree": 15, "disagree": 0}, "mean_difference": 0.0167, "mean_absolute_difference_as_percent_of_the_mean_size": 0.5, "mean_absolute_difference_in_changes_between_members_as_percent_of_their_mean_size": 0.4}, "PBEsol against r²SCAN+rVV10": {"on_each_member's_sign": {"agree": 6, "disagree": 0}, "on_each_pair's_order": {"agree": 15, "disagree": 0}, "mean_difference": -0.522, "mean_absolute_difference_as_percent_of_the_mean_size": 15.7, "mean_absolute_difference_in_changes_between_members_as_percent_of_their_mean_size": 15.7}, "LDA against r²SCAN+rVV10": {"on_each_member's_sign": {"agree": 6, "disagree": 0}, "on_each_pair's_order": {"agree": 15, "disagree": 0}, "mean_difference": -0.463, "mean_absolute_difference_as_percent_of_the_mean_size": 13.9, "mean_absolute_difference_in_changes_between_members_as_percent_of_their_mean_size": 3.3}, "HSE06 against r²SCAN+rVV10": {"on_each_member's_sign": {"agree": 6, "disagree": 0}, "on_each_pair's_order": {"agree": 15, "disagree": 0}, "mean_difference": 0.77, "mean_absolute_difference_as_percent_of_the_mean_size": 23.1, "mean_absolute_difference_in_changes_between_members_as_percent_of_their_mean_size": 3.0}}}, {"quantity": "the barrier to uniform reversal by the layered hexagonal structure, in meV per formula unit", "methods_and_checks": ["DFT, from structures that the learned potential PET-MAD proposed. Each semilocal functional has its own relaxations, and any other method is a single point on those of r²SCAN+rVV10. A barrier is its top over the starting state, so it leaves out the larger climb from any lower structure on the way. Barriers have no measured values. The nearest checks against measurements follow, for r²SCAN+rVV10. The steepest slope of a uniform reversal's energy against its polarisation, in stress-free cells, against alloy films' coercive fields: 4.0 times as large on 9 values (mark 50%). This missed our marks. In clamped AlScN it's 6 times. Films switch by nuclei and moving walls. That slope's relative changes, against those of coercive fields: the changes are 39% off; 12 of 14 go the right way. This met our marks."], "members": [{"member": "n = 0 (Al48N48)", "r²SCAN+rVV10": 226.2, "r²SCAN": 234.8, "PBEsol": 194.5, "LDA": 194.1, "HSE06": 223.6, "RPA@r²SCAN": 243.0}, {"member": "n = 2 (Al44Mg2Hf2N48)", "r²SCAN+rVV10": 188.8, "r²SCAN": 197.5, "PBEsol": 158.3, "LDA": 156.6, "HSE06": 186.3}, {"member": "n = 4 (Al40Mg4Hf4N48)", "r²SCAN+rVV10": 150.0, "r²SCAN": 158.9, "PBEsol": 121.7, "LDA": 118.9, "HSE06": 148.0}, {"member": "n = 6 (Al36Mg6Hf6N48)", "r²SCAN+rVV10": 116.4, "r²SCAN": 125.4, "PBEsol": 89.8, "LDA": 85.8, "HSE06": 115.1}, {"member": "n = 8 (Al32Mg8Hf8N48)", "r²SCAN+rVV10": 100.2, "r²SCAN": 109.3, "PBEsol": 75.2, "LDA": 70.7, "HSE06": 99.6}, {"member": "n = 12 (Al24Mg12Hf12N48)", "r²SCAN+rVV10": 37.3, "r²SCAN": 45.6, "PBEsol": 19.6, "LDA": 14.6, "HSE06": 38.0}], "agreement": {"margin": 2.0, "all methods": {"on_each_member's_sign": {"agree": 6, "disagree": 0}, "on_each_pair's_order": {"agree": 15, "disagree": 0}}, "r²SCAN against r²SCAN+rVV10": {"on_each_member's_sign": {"agree": 6, "disagree": 0}, "on_each_pair's_order": {"agree": 15, "disagree": 0}, "mean_difference": 8.77, "mean_absolute_difference_as_percent_of_the_mean_size": 6.4, "mean_absolute_difference_in_changes_between_members_as_percent_of_their_mean_size": 0.4}, "PBEsol against r²SCAN+rVV10": {"on_each_member's_sign": {"agree": 6, "disagree": 0}, "on_each_pair's_order": {"agree": 15, "disagree": 0}, "mean_difference": -26.6, "mean_absolute_difference_as_percent_of_the_mean_size": 19.5, "mean_absolute_difference_in_changes_between_members_as_percent_of_their_mean_size": 7.1}, "LDA against r²SCAN+rVV10": {"on_each_member's_sign": {"agree": 6, "disagree": 0}, "on_each_pair's_order": {"agree": 15, "disagree": 0}, "mean_difference": -29.7, "mean_absolute_difference_as_percent_of_the_mean_size": 21.8, "mean_absolute_difference_in_changes_between_members_as_percent_of_their_mean_size": 4.5}, "HSE06 against r²SCAN+rVV10": {"on_each_member's_sign": {"agree": 6, "disagree": 0}, "on_each_pair's_order": {"agree": 15, "disagree": 0}, "mean_difference": -1.38, "mean_absolute_difference_as_percent_of_the_mean_size": 1.2, "mean_absolute_difference_in_changes_between_members_as_percent_of_their_mean_size": 1.8}}}, {"quantity": "the barrier on the lowest free path found, in meV per formula unit", "methods_and_checks": ["DFT, from structures that the learned potential PET-MAD proposed. Each semilocal functional has its own relaxations, and any other method is a single point on those of r²SCAN+rVV10. A barrier is its top over the starting state, so it leaves out the larger climb from any lower structure on the way. On a free path the rows of atoms needn't reverse in step, so its barrier depends on the cell's size. The main method is r²SCAN+rVV10. The other methods have only the saddle that is highest in the main one. Barriers have no measured values. The nearest checks against measurements follow, for r²SCAN+rVV10. The steepest slope of a uniform reversal's energy against its polarisation, in stress-free cells, against alloy films' coercive fields: 4.0 times as large on 9 values (mark 50%). This missed our marks. In clamped AlScN it's 6 times. Films switch by nuclei and moving walls. That slope's relative changes, against those of coercive fields: the changes are 39% off; 12 of 14 go the right way. This met our marks."], "members": [{"member": "n = 0 (Al48N48)", "r²SCAN+rVV10": 95.0, "r²SCAN": 91.4, "PBEsol": 92.5, "LDA": 96.0, "HSE06": 92.0}, {"member": "n = 2 (Al44Mg2Hf2N48)", "r²SCAN+rVV10": 87.1, "r²SCAN": 83.4, "PBEsol": 85.0, "LDA": 88.3, "HSE06": 83.9}, {"member": "n = 4 (Al40Mg4Hf4N48)", "r²SCAN+rVV10": 83.2, "r²SCAN": 80.2, "PBEsol": 81.0, "LDA": 83.8, "HSE06": 80.3}, {"member": "n = 6 (Al36Mg6Hf6N48)", "r²SCAN+rVV10": 66.2, "r²SCAN": 63.4, "PBEsol": 63.1, "LDA": 65.8, "HSE06": 62.6}, {"member": "n = 8 (Al32Mg8Hf8N48)", "r²SCAN+rVV10": 62.7, "r²SCAN": 60.8, "PBEsol": 60.6, "LDA": 62.0, "HSE06": 58.9}, {"member": "n = 12 (Al24Mg12Hf12N48)", "note": "Its own record lists a doubt. In PBEsol and LDA no saddle was found near the free path's top, so it has no value there.", "r²SCAN+rVV10": 28.8, "r²SCAN": 38.9, "HSE06": 28.7}], "agreement": {"margin": 2.0, "all methods": {"on_each_member's_sign": {"agree": 6, "disagree": 0}, "on_each_pair's_order": {"agree": 15, "disagree": 0}}, "r²SCAN against r²SCAN+rVV10": {"on_each_member's_sign": {"agree": 6, "disagree": 0}, "on_each_pair's_order": {"agree": 15, "disagree": 0}, "mean_difference": -0.817, "mean_absolute_difference_as_percent_of_the_mean_size": 5.9, "mean_absolute_difference_in_changes_between_members_as_percent_of_their_mean_size": 17.6}, "HSE06 against r²SCAN+rVV10": {"on_each_member's_sign": {"agree": 6, "disagree": 0}, "on_each_pair's_order": {"agree": 15, "disagree": 0}, "mean_difference": -2.77, "mean_absolute_difference_as_percent_of_the_mean_size": 3.9, "mean_absolute_difference_in_changes_between_members_as_percent_of_their_mean_size": 4.9}, "PBEsol against r²SCAN+rVV10": {"on_each_member's_sign": {"agree": 5, "disagree": 0}, "on_each_pair's_order": {"agree": 10, "disagree": 0}, "mean_difference": -2.4, "mean_absolute_difference_as_percent_of_the_mean_size": 3.0, "mean_absolute_difference_in_changes_between_members_as_percent_of_their_mean_size": 2.8}, "LDA against r²SCAN+rVV10": {"on_each_member's_sign": {"agree": 5, "disagree": 0}, "on_each_pair's_order": {"agree": 10, "disagree": 0}, "mean_difference": 0.34, "mean_absolute_difference_as_percent_of_the_mean_size": 1.0, "mean_absolute_difference_in_changes_between_members_as_percent_of_their_mean_size": 6.1}}}, {"quantity": "the polarisation that reverses by the layered hexagonal structure, in μC/cm²", "methods_and_checks": ["DFT, from structures that the learned potential PET-MAD proposed. Each semilocal functional has its own relaxations, and any other method is a single point on those of r²SCAN+rVV10. The nearest checks against measurements follow, for r²SCAN+rVV10. The polarisation, against the remanent one of AlScN, AlBN, AlYN, AlGdN, GaScN and ZnMgO films: 7% off on 15 values (mark 10%); the changes are 37% off; 6 of 6 go the right way. This met our marks."], "members": [{"member": "n = 0 (Al48N48)", "r²SCAN+rVV10": 135.0, "r²SCAN": 134.7, "PBEsol": 133.8, "LDA": 136.0}, {"member": "n = 2 (Al44Mg2Hf2N48)", "r²SCAN+rVV10": 130.5, "r²SCAN": 130.3, "PBEsol": 129.3, "LDA": 131.3}, {"member": "n = 4 (Al40Mg4Hf4N48)", "r²SCAN+rVV10": 124.1, "r²SCAN": 124.1, "PBEsol": 122.9, "LDA": 124.6}, {"member": "n = 6 (Al36Mg6Hf6N48)", "r²SCAN+rVV10": 118.7, "r²SCAN": 119.0, "PBEsol": 117.4, "LDA": 118.7}, {"member": "n = 8 (Al32Mg8Hf8N48)", "r²SCAN+rVV10": 116.4, "r²SCAN": 116.7, "PBEsol": 115.2, "LDA": 116.3}, {"member": "n = 12 (Al24Mg12Hf12N48)", "r²SCAN+rVV10": 101.1, "r²SCAN": 102.6, "PBEsol": 98.0, "LDA": 96.8}], "agreement": {"margin": 0.3, "all methods": {"on_each_member's_sign": {"agree": 6, "disagree": 0}, "on_each_pair's_order": {"agree": 15, "disagree": 0}}, "r²SCAN against r²SCAN+rVV10": {"on_each_member's_sign": {"agree": 6, "disagree": 0}, "on_each_pair's_order": {"agree": 15, "disagree": 0}, "mean_difference": 0.267, "mean_absolute_difference_as_percent_of_the_mean_size": 0.4, "mean_absolute_difference_in_changes_between_members_as_percent_of_their_mean_size": 5.0}, "PBEsol against r²SCAN+rVV10": {"on_each_member's_sign": {"agree": 6, "disagree": 0}, "on_each_pair's_order": {"agree": 15, "disagree": 0}, "mean_difference": -1.53, "mean_absolute_difference_as_percent_of_the_mean_size": 1.3, "mean_absolute_difference_in_changes_between_members_as_percent_of_their_mean_size": 4.5}, "LDA against r²SCAN+rVV10": {"on_each_member's_sign": {"agree": 6, "disagree": 0}, "on_each_pair's_order": {"agree": 15, "disagree": 0}, "mean_difference": -0.35, "mean_absolute_difference_as_percent_of_the_mean_size": 0.9, "mean_absolute_difference_in_changes_between_members_as_percent_of_their_mean_size": 13.7}}}]}